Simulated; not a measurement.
{"formula": "Sr2OSe", "space_group": "P4/nmm", "property": "band gap under pressure", "method": {"name": "r²SCAN+rVV10, from cells of slightly less and more volume with the shape and atoms relaxed, at 0 K", "program": "dft", "known_error": "In our tests of r²SCAN on nine mostly stiff crystals without moments, the gap's dE/d ln V was on average 1.0 eV from the measured one and its dE/dP 7 meV per GPa, though a soft crystal's error per GPa can be many times that."}, "notes": ["The remaining notes are on the crystal's structure and ground state.", "The gap in r²SCAN+rVV10 is typically 20 to 30% too narrow, by our tests."], "caution": "Some of these results are doubtful; see the notes after them.", "values": {"gap_slope_with_pressure_meV_per_GPa": -41.6, "gap_slope_with_log_volume_eV": 2.26, "least_direct_gap_slope_with_log_volume_eV": 2.15, "hydrostatic_bulk_modulus_GPa": 54.4}, "structure": {"origin_choice": 2, "cell": {"a": 4.622, "c": 9.151}, "sites": [["Sr", "2a", 0.75, 0.25, 0], ["Sr", "2c", 0.25, 0.25, 0.3432], ["O", "2c", 0.25, 0.25, 0.0884], ["Se", "2c", 0.25, 0.25, 0.6902]], "relaxed_in": "r²SCAN+rVV10", "starting_structure": "a calculated one from the Alexandria database"}, "ground_state": {"method": "r²SCAN+rVV10", "program": "dft", "energy_above_hull_meV_per_atom": 71, "band_gap_eV": 2.82, "magnetic_order": "none"}, "notes_on_the_results": {"notes": ["With 2% less and more volume (steps of 0.02 in ln V), and the shape and atoms relaxed, the pressure changes by +1.14 and −1.04 GPa, which is a bulk modulus of 54.4 GPa. Each 1% of volume changes a by 0.31% and c by 0.39%.", "The r²SCAN+rVV10 gap changes by −47 meV when squeezed and by +43 meV when stretched, so dE/d ln V is 2.26 eV and dE/dP is −41.6 meV per GPa.", "The least direct gap changes by −45 meV when squeezed and by +41 meV when stretched, so its dE/d ln V is 2.15 eV and its dE/dP is −39.6 meV per GPa.", "In this method a strain lowers the structure's energy, so it is mechanically unstable, and these results are for it with its symmetry kept."]}, "run_times": {"this_property": ["r²SCAN+rVV10 relaxation in a fixed cell, 5 runs (8 atoms, 192 k-points): from 8 s to 12 s (both of those: 3 steps) on 16 vCPUs (AMD EPYC), summing to 47 s.", "r²SCAN+rVV10 single point with band energies, 3 runs (8 atoms, 75 k-points, bands at 32 k-points): 9 to 10 s each on 4 vCPUs (AMD EPYC), summing to 28 s.", "Together these used 14 vCPU-minutes."]}}